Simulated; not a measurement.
{"formula": "Sc3AgGa2", "space_group": "P-3m1", "property": "plasma frequency and Fermi velocity", "method": {"name": "r²SCAN", "program": "The DFT code and BoltzTraP2 26.3.1", "known_error": "In our tests on 28 metals, its plasma frequencies missed the measured ones by 13% in the median and were mostly too high, most of all in the magnets Fe and FeSn, at 1.7 and 2.6 times the measured."}, "notes": ["BoltzTraP2 interpolated the bands from 619 irreducible k-points. The sums over the Fermi surface are at 300 K, without spin–orbit coupling. The plasma frequency is Drude's, unscreened. All electrons are taken to have one mean free path λ, which isn't calculated. Correlations that make electrons heavier are left out."], "values": {"plasma_frequency_eV": 2.58, "rms_fermi_velocity_1e5_m_per_s": 2.86, "resistivity_times_mean_free_path_1e-16_ohm_m2": 23.2, "lowest_plasma_frequency_eV": 2.38, "highest_plasma_frequency_eV": 2.67, "resistivity_times_mean_free_path_along_best_axis_1e-16_ohm_m2": 21.9, "resistivity_times_mean_free_path_along_worst_axis_1e-16_ohm_m2": 26.0}, "structure": {"cell": {"a": 4.766, "c": 11.696}, "sites": [["Sc", "2c", 0, 0, 0.2463], ["Sc", "2d", "1/3", "2/3", 0.0783], ["Sc", "2d", "1/3", "2/3", 0.581], ["Ag", "2d", "1/3", "2/3", 0.3242], ["Ga", "1a", 0, 0, 0], ["Ga", "1b", 0, 0, 0.5], ["Ga", "2d", "1/3", "2/3", 0.8248]], "relaxed_in": "r²SCAN", "starting_structure": "a calculated one from the Alexandria database"}, "ground_state": {"method": "r²SCAN", "program": "dft", "energy_above_hull_meV_per_atom": 28, "magnetic_order": "none"}, "notes_on_the_results": {"notes": ["The plasma frequency is 2.67 eV in the ab plane and 2.38 along c, with a root mean square of 2.58. On their own k-mesh, these sums have 0.60 states per eV and atom at the Fermi level.", "The resistivity times λ is 21.9 × 10⁻¹⁶ Ω m² in the ab plane and 26.0 along c, with a harmonic mean of 23.2."]}, "run_times": {"this_property": ["r²SCAN single point with band energies, 7 runs (12 atoms, 243 k-points): from 10 s (bands at 50 k-points) to 20 s (bands at 320 k-points) on 16 vCPUs (AMD EPYC), summing to 1.9 min.", "BoltzTraP2, band interpolation and Boltzmann transport, 4 runs (12 atoms, 8 bands): from 4 s (50 irreducible k-points) to 6 s (619 irreducible k-points) on 4 vCPUs (Intel Xeon), summing to 18 s.", "Together these used 31 vCPU-minutes."]}}